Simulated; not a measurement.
{"formula": "Ag3(O2)F2", "space_group": "C2/m", "property": "magnetic ordering temperature, exchange couplings and magnons", "method": {"name": "r²SCAN linear response, with a classical Monte Carlo", "program": "The DFT code and UppASD 6.0.2", "known_error": "Our tests had too few crystals with such spins to give its error, but a weak ferromagnet's temperature can be over ten times too high."}, "notes": ["These values belong to the calculated collinear order, which may well not be the real one, and another order would have others.", "The spins are turned slightly, with all the electrons free to relax, and the energy is mapped on E = −Σ J e·e over pairs of unit vectors, so a positive J favours parallel spins.", "The response is on a k-mesh of 1,200 points, with 82 empty bands and a smearing of 0.1 eV.", "The Curie–Weiss temperature is much rougher than an ordering temperature, and can have the wrong sign where couplings compete.", "An element's sites are numbered as they come in the structure.", "The remaining notes are on the crystal's structure and ground state.", "r²SCAN can give a metal moments that are too large, or that the real one lacks, and can choose the wrong order."], "caution": "Some of these results are doubtful; see the notes after them.", "values": {"curie_temperature_K": null}, "structure": {"cell": {"a": 7.188, "b": 3.668, "c": 7.206, "beta": 92.64}, "sites": [["Ag", "2a", 0, 0, 0], ["Ag", "4i", 0.3286, 0, 0.709], ["O", "4i", 0.0866, 0, 0.466], ["F", "4i", 0.3396, 0, 0.1485]], "relaxed_in": "r²SCAN", "starting_structure": "a calculated one from the Alexandria database"}, "ground_state": {"method": "r²SCAN", "program": "dft", "energy_above_hull_meV_per_atom": 104, "magnetic_order": "ferromagnetic", "kind_of_order_is_decided_in_this_method": false}, "notes_on_the_results": {"notes": ["None of the figures below is given as a value, since its spins lie on molecules or small clusters, whose atoms turn together, and the model takes each atom for a spin of its own.", "An oxide or a halide without a gap is often a false metal, whose couplings can be far from the real crystal's.", "In this calculation it is a metal. Its spins are O 0.50 μB, with what they induce around them. The moment on Ag2 (0.12 μB) counts as induced, and not as a spin.", "The chief couplings in meV, each with the first atom's number of such neighbours: O–O +120.6 (1 at 1.36 Å), +11.4 (2 at 3.00 Å), +6.3 (2 at 3.67 Å), +4.5 (2 at 3.91 Å), +4.4 (4 at 4.03 Å), −0.9 (2 at 7.45 Å), 0.0 (2 at 7.45 Å).", "All of one atom's couplings add up to: O +173 meV. The model fades them out between 7 and 14 Å, and each sum is of the faded ones, though the chief couplings are given whole.", "In the model this order is stable against every small turn, so no spiral, canting or other order lies lower.", "In a classical Monte Carlo (UppASD) it orders at 118 K, against 668 K in mean field. Moments this small change their size as they turn, which the model leaves out, so the temperatures may be wrong by a factor of two or more. The Curie–Weiss temperature is +668 K.", "Magnons, by UppASD's linear spin-wave theory without anisotropy: their band is 1190 meV wide, and the stiffness D of ħω = Dq² is 87 meV Å², the geometric mean of three principal values that run from 20 to 440. That is an exchange stiffness A of 0.37 pJ/m. But the long waves depend too much on distant couplings for that to be given as a value. The higher magnons would be broadened by the electrons' spin flips. The model holds these small moments at a fixed size, so its magnons may be far off.", "The remaining notes are on the crystal's structure and ground state.", "The magnetic order is undecided, since the lowest states are too close to rank with confidence.", "The crystal's O₂ or O₃ groups have unpaired electrons, which r²SCAN spreads into a band. The superoxides of K, Rb and Cs are really insulators (Kováčik et al., 2012, arXiv:1206.1423), and this crystal may well be one too."]}, "run_times": {"this_property": ["r²SCAN single point (7 atoms, 160 k-points, spin-polarised, light settings): 5 s on 4 vCPUs (AMD EPYC).", "r²SCAN single point with exchange couplings (7 atoms, 1,200 k-points, spin-polarised): 19 min on 16 vCPUs (AMD EPYC).", "UppASD, classical Heisenberg Monte Carlo temperature scan with the model's ground state and spin waves (2 spins and 233 couplings per cell, supercells of some thousands of spins): 24 s on 16 vCPUs (Intel Xeon).", "Together these used 5.2 vCPU-hours."]}}